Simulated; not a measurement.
{"property": "binding of a point defect to a dislocation", "host": "SiC", "host_structure": "zinc-blende", "dislocation": "90° Shockley partial", "burgers_vector": "1/6⟨112⟩, 1.78 Å long", "line": "⟨110⟩", "glide_plane": "{111}", "core": "Si core", "form": "glide set, with the double-period reconstruction", "defect": "Ge in place of Si", "series": ["Substitutes for Si, and its vacancy, at the 90° Shockley partial (Si core; double period) in 3C-SiC, by defect", "Ge in place of Si at the dislocations of 3C-SiC, by dislocation"], "definition": "The defect's energy in the perfect crystal less that at its best place found at the core, each over the same cell without it, so that a positive value means attraction. The defect is defined by the atoms added and removed, and may take any shape. The main value has the Fermi level at the middle of each method's own gap, and on each side the charge that HSE06 makes stable there, among those found. The cores' own bands keep their filling.", "cell": "A periodic cell of 576 atoms, 12.3 Å long along the line, has two straight dislocations of opposite sign, joined by a ribbon of intrinsic stacking fault. Each lies 15 Å from the nearest other, and the cell was strained to cancel its mean stress, except along the line. The two cores are chemically unlike. One dislocation takes the defect.", "method": "Plane-wave PAW DFT in our DFT code, at 0 K, with no vibrations or spin–orbit coupling. Every run has a cutoff of 330 eV (the middle of its fade, and below the program's default for many elements) and Gaussian smearing of 0.01 eV. r²SCAN relaxed the structures, at its own lattice. The values in HSE06 and a dielectric-dependent r²SCAN hybrid (15.3% exact exchange, which is 1/ε∞ in r²SCAN) are single points on those. Each supercell's energy follows our DFT code's search for lower electronic states, magnetic ones included. The reference is a perfect supercell of 576 atoms with the same length along the line. Forces are under 0.02 eV/Å, at the k-point (¼, ¼, ¼). Charged cells have Kumagai and Oba's correction, with r²SCAN's static permittivity (a mean of 9.8), and the two cells are aligned by the potential at the atoms farthest from the cores. A charge counts only where our own test finds its carriers bound to the defect, and not spread through the cell or along a core. A carrier that only a hybrid's own relaxation would trap is missed.", "search": "At the core the learned potential PET-MAD made 64 relaxations, from unlike sites and from random leaps. At each charge of the main search another learned potential relaxed 42 starts. DFT relaxed 24 structures: the lowest of those and some sites picked for their strain or bonding, and at other charges its own lowest and some with a bond opened. The perfect crystal was searched likewise, with 3 in DFT.", "known_errors": "This kind of calculation missed its small check against measurements. In Si, r²SCAN binds neutral O 44% and neutral B 90% more strongly than measured, and neutral Au 53% more weakly, though measurements average over sites. A weaker check of sites, mostly against images of nitride alloys, passed with 9 of 10: in eight cases in GaN, AlN and diamond (four from one experiment) r²SCAN puts the solute on the observed side of the core, as its size alone would, and in GaN it picks the dislocation that gathers more Al, but not the one that gathers more Mg. Binding energies in other hosts, and the charge levels, are unchecked. In 15 repeats, a cell with 1.8 times the atoms changed r²SCAN's binding by 0.025 eV (3%) on average, and by up to 0.08 eV (20%) for a charged dopant in GaAs. In 5, a longer line changed it by 0.016 eV (1%) on average. In 29 random cases, two searches from different seeds, one twice as wide and neither with exchanges of atoms, gave main values within 0.05 eV in 25. For a vacancy and an interstitial in SiC they differed by 0.6 and 0.7 eV (19 and 66%). In 6 cases the energy at some charge differed by over 0.1 eV, so the other charges and the levels are less sure. On 67 bindings in 14 semiconductors, r²SCAN in VASP differed by 0.024 eV (2%) on average, and at most by 0.18 eV (43%), for Cu in InP. That leaves out five in which VASP ended in another spin state, and those in which it gave no value. In 58 tests of r²SCAN, PBEsol and RPBE on small cells, these settings gave forces within 0.5% of those at 600 eV with the default cores.", "charge": {"at_the_core": 0, "in_the_perfect_crystal": 0}, "binding_energy_eV": {"r²SCAN": 0.3, "HSE06": 0.28, "dielectric-dependent r²SCAN hybrid": 0.29}, "agreement": "All find attraction. They span 0.02 eV, or 7% of their mean size.", "by_charge": {"+3": {"r²SCAN at the core": "3 C + 1 Si at 1.93–2.40 Å, 1.0 μB, but not stable while the clean core is neutral, so the core itself may hold these carriers", "r²SCAN in the perfect crystal": "not calculated"}, "+2": {"r²SCAN at the core": "3 C + 1 Si at 1.93–2.40 Å, 0.0 μB, but not stable while the clean core is neutral, so the core itself may hold these carriers", "r²SCAN in the perfect crystal": "leaves holes in a band"}, "+1": {"r²SCAN at the core": "3 C + 1 Si at 1.93–2.39 Å, 1.0 μB, but not stable while the clean core is neutral, so the core itself may hold these carriers", "r²SCAN in the perfect crystal": "not calculated"}, "0": {"r²SCAN at the core": "3 C + 1 Si at 1.94–2.36 Å, 0.0 μB", "r²SCAN in the perfect crystal": "4 C at 1.96 Å, 0.0 μB", "binding_eV": {"r²SCAN": 0.3, "HSE06": 0.28}}, "−2": {"r²SCAN at the core": "leaves electrons in a band", "r²SCAN in the perfect crystal": "leaves electrons in a band"}}, "charge_levels": {"about": "Transitions between the charges that count, in eV above the perfect crystal's valence edge, so with no shallow, hydrogen-like ones. HSE06 has only the charges that r²SCAN makes stable in or near its gap, at the core or in the crystal. The core's are given only within the window in which the clean core stays neutral, as judged by the clean array's bands and by opening a bond to trap two carriers.", "r²SCAN": {"crystal's_gap": 1.72, "in_the_perfect_crystal": "none found", "window": [0.52, 1.72], "at_the_core": "none found", "binding_eV_with_the_Fermi_level_at_the_window's_ends": [0.3, 0.3]}, "HSE06": {"crystal's_gap": 2.23, "in_the_perfect_crystal": "none found", "window": [0.64, 2.23], "at_the_core": "none found", "binding_eV_with_the_Fermi_level_at_the_window's_ends": [0.3, 0.28]}}, "by_place": {"about": "r²SCAN's binding at each unlike place that it relaxed, with the charge 0 there and in the perfect crystal.", "columns": ["x from the core's middle (Å)", "y", "the clean site's volume (% over the crystal's)", "nearest atoms", "binding (eV)"], "rows": [[0.1, 0.8, 11.7, "3 C + 1 Si at 1.94–2.36 Å", 0.3], [-2.7, 0.8, 13.0, "3 C + 1 Si at 1.94–2.35 Å", 0.3], [2.1, 0.8, 13.9, "3 C + 1 Si at 1.94–2.36 Å", 0.28], [-0.6, 0.8, 10.9, "3 C + 1 Si at 1.93–2.35 Å", 0.25], [6.9, -7.0, 0.2, "4 C at 1.95–1.96 Å", 0.01, "between the dislocations"], [-1.2, 3.2, -5.2, "4 C at 1.92–1.94 Å", -0.23]]}, "structures_in_r²SCAN": {"about": "Of the main states. Atoms are given in Å from the guest, with z along the line, and at the core y normal to {111}. The crystal's nearest neighbours are 1.89 Å apart. A Löwdin charge depends on its basis, and suits only a comparison of the two places.", "clean_core": {"period_ang": 6.16, "in_6.16_ang_of_line": {"rings_of_3_4_5_or_7_atoms": {"5": 4, "7": 8}, "atoms_without_their_four_usual_neighbours": {"Si bonded to 3 C and 1 Si": 4}}, "shortest_and_longest_bonds_ang": {"Si–C": [1.84, 2.04], "Si–Si": [2.34, 2.34]}, "least_and_greatest_bond_angle_deg": [94, 134]}, "at_the_core": {"ang_from_the_core's_middle": 0.8, "side": "the extra half-plane's (compressed)", "clean_site's_Voronoi_volume_percent_over_the_crystal's": 11.7, "clean_site's_neighbours": {"C": 3, "Si": 1}, "electron's_potential_energy_at_the_clean_site_over_the_far_atoms'_eV": 0.21, "nearest_atoms": "3 C + 1 Si at 1.94–2.36 Å", "ang_off_its_site": 0.03, "host_atoms_that_moved_over_0.3_bonds": 0, "Lowdin_charge_e": 0.61, "moment_added_to_the_cell_muB": 0.0, "atoms": ["Ge 0.00 0.00 0.00", "C -1.04 -0.81 -1.42", "C -0.38 1.89 0.32", "C 0.29 -0.79 1.81", "Si 2.12 0.02 -1.03", "Si 2.05 -0.14 1.95", "Si 1.38 2.47 0.38", "Si -0.52 -2.64 -1.23", "Si -1.25 2.46 -1.21", "Si -2.79 -0.13 -1.15", "C 2.93 -0.78 0.44", "C 2.24 1.86 -1.16", "Si -0.73 0.02 -3.09", "Si -0.72 0.02 3.11", "Si -0.23 -2.60 1.88", "C 0.58 -3.22 0.29", "C -0.39 1.83 -2.76", "Si -1.25 2.47 1.87", "C 2.19 1.75 1.91"]}, "in_the_perfect_crystal": {"nearest_atoms": "4 C at 1.96 Å", "ang_off_its_site": 0.0, "host_atoms_that_moved_over_0.3_bonds": 0, "Lowdin_charge_e": 0.88, "moment_added_to_the_cell_muB": 0.0, "relaxation_volume_from_the_cell's_pressure_ang3": 3.0, "atoms": ["Ge 0.00 0.00 0.00", "C 0.92 -0.65 1.60", "C 0.92 -0.65 -1.60", "C -1.84 -0.65 0.00", "C 0.00 1.96 0.00", "Si 0.00 0.00 3.09", "Si 0.00 0.00 -3.09", "Si 1.79 2.53 0.00", "Si -1.79 -2.53 0.00", "Si 0.90 -2.53 1.55", "Si 2.68 0.00 1.55", "Si -0.89 2.53 1.55", "Si -2.68 0.00 1.55", "Si -0.89 2.53 -1.55", "Si 2.68 0.00 -1.55", "Si -2.68 0.00 -1.55", "Si 0.90 -2.53 -1.55"]}}, "run_times": ["r²SCAN relaxation of the host alone in the dipole's cell, with a search for lower electronic states, in our DFT code (576 atoms): 19 s on one H100.", "a search of a defect's sites and shapes, with the learned potential PET-MAD, 2 runs (576 atoms): 233 to 314 s each on 16 vCPUs (AMD EPYC).", "r²SCAN relaxation of the defect in the dipole's cell, with a search for lower electronic states, in our DFT code, 24 runs (576 atoms): 18 to 50 s each on one H100.", "relaxations with a learned potential, and not DFT, 8 runs (576 atoms): 5 to 11 s each on one shared H100.", "HSE06 single point of the defect in the dipole's cell, with a search for lower electronic states, in our DFT code, 4 runs (576 atoms): 30 to 43 s each on one H100.", "HSE06 single point of the host alone in the dipole's cell, with a search for lower electronic states, in our DFT code (576 atoms): 29 s on one H100.", "r²SCAN relaxation of carriers that the clean core traps, in the dipole's cell, with a search for lower electronic states, in our DFT code, 2 runs (576 atoms): 20 to 21 s each on one H100.", "HSE06 single point of carriers that the clean core traps, in the dipole's cell, with a search for lower electronic states, in our DFT code (576 atoms): 29 s on one H100.", "dielectric-dependent r²SCAN hybrid single point of the defect in the dipole's cell, with a search for lower electronic states, in our DFT code (576 atoms): 40 s on one H100.", "dielectric-dependent r²SCAN hybrid single point of the host alone in the dipole's cell, with a search for lower electronic states, in our DFT code (576 atoms): 43 s on one H100.", "r²SCAN relaxation of the host alone in the perfect supercell, with a search for lower electronic states, in our DFT code (576 atoms): 245 s on 16 vCPUs (AMD EPYC).", "r²SCAN relaxation of the defect in the perfect supercell, with a search for lower electronic states, in our DFT code, 3 runs (576 atoms): 18 to 27 s each on one H100.", "HSE06 single point of the defect in the perfect supercell, with a search for lower electronic states, in our DFT code (576 atoms): 30 s on one H100.", "HSE06 single point of the host alone in the perfect supercell, with a search for lower electronic states, in our DFT code (576 atoms): 29 s on one H200.", "dielectric-dependent r²SCAN hybrid single point of the defect in the perfect supercell, with a search for lower electronic states, in our DFT code (576 atoms): 40 s on one H100.", "dielectric-dependent r²SCAN hybrid single point of the host alone in the perfect supercell, with a search for lower electronic states, in our DFT code (576 atoms): 36 s on one H200."]}